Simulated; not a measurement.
{"formula": "Ta5Si3", "space_group": "I4/mcm", "property": "Bader charges", "method": {"name": "r²SCAN, with Bader's analysis of the density", "program": "our DFT code", "known_error": "In our tests on over 100 crystals, our DFT code's and VASP's mean charges of an element differed by 0.01 e in the median, and by about 0.3 e at most, in perchlorates, where our DFT code's match a calculation with all the electrons."}, "notes": ["Sites are numbered by element in the order of the structure's list, and are given only where an element's atoms differ by 0.05 e or more.", "A Bader charge is not an oxidation state: in a salt it's usually smaller, and in an alloy it also counts how the atoms share the space.", "Our own script averages the atoms' charges, and gives any maximum of the density on a bond between two like atoms of a non-metal or metalloid to those atoms.", "Electrons between the atoms, as in an electride, count as an atom's unless the density has a maximum there.", "The values leave out spin–orbit coupling."], "caution": "The crystal's structure or ground state is in some doubt; see the notes after the results.", "structure": {"cell": {"a": 6.526, "c": 11.865}, "sites": [["Ta", "4c", 0, 0, 0], ["Ta", "16l", 0.1651, 0.6651, 0.1499], ["Si", "4a", 0, 0, 0.25], ["Si", "8h", 0.3703, 0.8703, 0]], "relaxed_in": "r²SCAN", "starting_structure": "a measured one from the Crystallography Open Database"}, "values": {"mean_charges_e": {"Ta": 0.78, "Si": -1.29}, "charges_of_unlike_sites_e": {"Ta1": 0.74, "Ta2": 0.79, "Si1": -1.38, "Si2": -1.25}, "mean_basin_volumes_Å3": {"Ta": 15.3, "Si": 16.5}}, "ground_state": {"method": "r²SCAN", "program": "our DFT code", "energy_above_hull_meV_per_atom": 0, "magnetic_order": "none"}, "notes_on_the_results": {"notes": ["The remaining notes are on the crystal's structure and ground state.", "Learned potentials relaxed some other structures of this formula and put them higher, and DFT didn't calculate them, so one may still be lower."]}, "run_times": {"this_property": ["Our DFT code, r²SCAN single point with Bader charges (16 atoms, 432 k-points): 25 s on 16 vCPUs (AMD EPYC)."]}}